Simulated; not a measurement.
{"formula": "Ag2V2O7", "space_group": "C2/m", "property": "electric field gradients and quadrupole couplings", "method": {"name": "r²SCAN", "program": "dft", "known_error": "In our tests on 74 crystals, none a known magnet or with a U, 83 quadrupole couplings lay typically 10% from the measured ones, but small ones can be far off, and in four salts with nearly degenerate d orbitals Fe's Mössbauer splittings were mostly 1.6 to 3 times too large."}, "notes": ["The gradients are for atoms at rest. Vzz is the tensor's principal value of largest size. A coupling is the size of eQVzz/h, for the isotope's tabulated quadrupole moment Q (Stone, IAEA, INDC(NDS)-0833, 2021). A site's number counts its element's sites in the structure's order.", "The gradients are those of the magnetic state, whose order, uneven filling of the orbitals or slight distortion can give a site a gradient or an asymmetry that the structure's symmetry forbids. Where it makes a site's atoms differ, the largest is given. An NQR line leaves out the hyperfine field of that order, which would split it.", "The remaining notes are on the crystal's structure and ground state.", "r²SCAN can choose the wrong magnetic order, or give one to a crystal that really has none."], "caution": "The crystal's structure or ground state is in some doubt; see the notes after the results.", "values": {"sites": {"Ag": {"Vzz_1e21_V_per_m2": 11.0, "asymmetry": 0.3}, "V": {"Vzz_1e21_V_per_m2": 4.11, "asymmetry": 0.63, "Vzz_axis": "towards a neighbouring O", "isotope": "51V", "quadrupole_coupling_size_MHz": 5.16, "highest_NQR_line_MHz": 1.06}, "O1": {"Vzz_1e21_V_per_m2": 4.34, "asymmetry": 0.34, "isotope": "17O", "quadrupole_coupling_size_MHz": 2.68, "highest_NQR_line_MHz": 0.788}, "O2": {"Vzz_1e21_V_per_m2": -3.66, "asymmetry": 0.2, "isotope": "17O", "quadrupole_coupling_size_MHz": 2.26, "highest_NQR_line_MHz": 0.673}, "O3": {"Vzz_1e21_V_per_m2": 6.27, "asymmetry": 0.79, "isotope": "17O", "quadrupole_coupling_size_MHz": 3.88, "highest_NQR_line_MHz": 1.06}}}, "structure": {"cell": {"a": 6.946, "b": 8.706, "c": 5.022, "beta": 96.55}, "sites": [["Ag", "4g", 0, 0.3104, 0], ["V", "4i", 0.2383, 0, 0.4144], ["O", "2c", 0, 0, 0.5], ["O", "4i", 0.3824, 0, 0.7078], ["O", "8j", 0.2338, 0.3353, 0.766]], "relaxed_in": "r²SCAN", "starting_structure": "a calculated one from the Alexandria database"}, "ground_state": {"method": "r²SCAN", "program": "dft", "energy_above_hull_meV_per_atom": 89, "magnetic_order": "antiferromagnetic"}, "notes_on_the_results": {"notes": ["By Löwdin's projections, V's d orbitals hold 3.25 electrons, and dxy + dx²−y² − (dxz + dyz)/2 − dz² is +0.15, with z along the axis of Vzz. These counts move charge from anions to cations, so they compare only between sites with like neighbours, and to about 0.03 electron. A positive imbalance makes Vzz more positive, but uneven p orbitals, which aren't counted, often outweigh it.", "The remaining notes are on the crystal's structure and ground state.", "Another structure of this formula, one built by analogy with a form of Cu₂V₂O₇, in space group C2/c, lies 36 meV per atom below the crystal.", "Without a U, the gap in r²SCAN of a compound with moments on an open d shell can be several times too narrow."]}, "run_times": {"this_property": ["r²SCAN single point with electric field gradients (11 atoms, 288 k-points, spin-polarised): 40 s on 16 vCPUs (AMD EPYC).", "r²SCAN single point (11 atoms, 288 k-points, spin-polarised): 35 s on 16 vCPUs (AMD EPYC).", "Together these used 20 vCPU-minutes."]}}